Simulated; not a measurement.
{"formula": "La2Au6Sn", "space_group": "P-3m1", "property": "plasma frequency and Fermi velocity", "method": {"name": "r²SCAN", "program": "The DFT code and BoltzTraP2 26.3.1", "known_error": "In our tests on 28 metals, its plasma frequencies missed the measured ones by 13% in the median and were mostly too high, most of all in the magnets Fe and FeSn, at 1.7 and 2.6 times the measured."}, "notes": ["BoltzTraP2 interpolated the bands from 891 irreducible k-points. The sums over the Fermi surface are at 300 K, without spin–orbit coupling. The plasma frequency is Drude's, unscreened. All electrons are taken to have one mean free path λ, which isn't calculated. Correlations that make electrons heavier are left out."], "structure": {"cell": {"a": 6.473, "c": 5.62}, "sites": [["La", "2d", "1/3", "2/3", 0.1686], ["Au", "6i", 0.187, 0.813, 0.6737], ["Sn", "1a", 0, 0, 0]], "relaxed_in": "r²SCAN", "starting_structure": "a calculated one from the Alexandria database"}, "values": {"plasma_frequency_eV": 3.81, "rms_fermi_velocity_1e5_m_per_s": 5.57, "resistivity_times_mean_free_path_1e-16_ohm_m2": 21.2, "lowest_plasma_frequency_eV": 3.01, "highest_plasma_frequency_eV": 4.16, "resistivity_times_mean_free_path_along_best_axis_1e-16_ohm_m2": 18.7, "resistivity_times_mean_free_path_along_worst_axis_1e-16_ohm_m2": 29.1}, "ground_state": {"method": "r²SCAN", "program": "dft", "energy_above_hull_meV_per_atom": 33, "magnetic_order": "none"}, "notes_on_the_results": {"notes": ["The plasma frequency is 4.16 eV in the ab plane and 3.01 along c, with a root mean square of 3.81. On their own k-mesh, these sums have 0.41 states per eV and atom at the Fermi level.", "The resistivity times λ is 18.7 × 10⁻¹⁶ Ω m² in the ab plane and 29.1 along c, with a harmonic mean of 21.2."]}, "run_times": {"this_property": ["r²SCAN single point with band energies (9 atoms, 252 k-points, bands at 56 k-points): 20 s on 4 vCPUs (AMD EPYC).", "r²SCAN single point with band energies, 6 runs (9 atoms, 252 k-points): from 11 s (bands at 138 k-points) to 29 s (bands at 891 k-points) on 16 vCPUs (AMD EPYC), summing to 1.9 min.", "BoltzTraP2, band interpolation and Boltzmann transport, 4 runs (9 atoms, 5 bands): from 5 s (56 irreducible k-points) to 8 s (891 irreducible k-points) on 4 vCPUs (AMD EPYC), summing to 27 s.", "Together these used 34 vCPU-minutes."]}}